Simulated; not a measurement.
{"formula": "PrFe4P12", "space_group": "Im-3", "property": "the elastic constants, and the bulk, shear and Young's moduli, in a hybrid", "method": {"name": "small strains in a hybrid, starting from the crystal as relaxed in r²SCANh", "program": "dft", "run_in": "r²SCANh", "in_general": "The crystal is strained slightly along each independent direction, in the hybrid that relaxed it and its own magnetic order. Each cell's atoms are relaxed on a coarse k-mesh, and r²SCAN's change of stress on a fine one corrects for that, except in a magnetic or correlated insulator, or where a strain nearly closes r²SCAN's gap. The moduli are Hill's means at 0 K. The DFT code relaxes the crystal and each strained cell's atoms, and gives the stresses. Our own scripts combine them and fit the constants.", "caveats": ["Those differ slightly, which adds to the error of any difference between the runs, and can by itself fail a check.", "Our PAW files hold the 4f electrons of Pr in the core, as those of a trivalent ion, so its 4f moments and levels are left out unless a method treats that shell by name."]}, "caution": "Some of these results are doubtful; see the notes after them.", "values": {"bulk_modulus_in_GPa": 168, "shear_modulus_in_GPa": 135, "Young's_modulus_in_GPa": 319}, "structure": {"cell": {"a": 7.773}, "sites": [["Pr", "2a", 0, 0, 0], ["Fe", "8c", 0.25, 0.25, 0.25], ["P", "24g", 0, 0.1503, 0.354]], "relaxed_in": "r²SCANh", "starting_structure": "a measured one from the Crystallography Open Database"}, "notes_on_the_results": {"notes": ["The DFT code strained the relaxed crystal in r²SCANh. Its largest moment is 0.16 μB. Its stresses are corrected for a coarse k-mesh by runs of r²SCAN. r²SCAN has next to no gap there, so that correction is rough. With unscreened exchange a metal's shear constants may be further off.", "Elastic constants in GPa (atoms relaxed under strains of about 2%): C₁₁ = 357, C₁₂ = 74.2, C₄₄ = 131.", "A polycrystal, by Hill's mean: bulk modulus 168 GPa, shear modulus 135 GPa, Young's modulus 319 GPa, Poisson's ratio 0.18.", "With 64 k-points on the coarse mesh in place of 32, the bulk and shear moduli are 168 and 134 GPa, and single strains' stiffnesses move by up to 2%.", "Held at the hybrid's lattice and not its own, and with its atoms relaxed, r²SCAN gives a bulk modulus of 172 GPa and a shear modulus of 132 GPa."], "on_the_method": {"caveats": ["The DFT code strained the relaxed crystal in r²SCANh. Its largest moment is 0.16 μB. Its stresses are corrected for a coarse k-mesh by runs of r²SCAN.", "r²SCAN has next to no gap there, so that correction is rough. With unscreened exchange a metal's shear constants may be further off.", "With 64 k-points on the coarse mesh in place of 32, the bulk and shear moduli are 168 and 134 GPa, and single strains' stiffnesses move by up to 2%."]}}, "run_times": {"this_calculation": ["r²SCAN relaxation in a fixed cell for the elastic constants, 6 runs (17 atoms, 9×9×9 k-mesh, spin-polarised): from 1.8 min (4 steps) to 18 min (5 steps) on 16 vCPUs, summing to 43 min.", "r²SCANh relaxation in a fixed cell for the elastic constants, 6 runs (17 atoms, 32 k-points, spin-polarised, 4 steps): 3.6 to 17 min each on 16 vCPUs, summing to 57 min.", "r²SCAN single point for the elastic constants, 5 runs (17 atoms): from 10 s (32 k-points) to 19 s (4×4×4 k-mesh) on 4 vCPUs (Intel Xeon), summing to 78 s.", "r²SCAN single point for the elastic constants, 3 runs (17 atoms, 9×9×9 k-mesh): 6 to 30 s each on 16 vCPUs (AMD EPYC), summing to 61 s.", "r²SCANh single point for the elastic constants, 2 runs (17 atoms, 4×4×4 k-mesh): 73 s to 2.9 min each on 16 vCPUs.", "Together these used 28 vCPU-hours."]}}